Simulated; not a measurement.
{"formula": "YAcBi2O6", "space_group": "R3", "property": "band gap", "method": {"name": "HSE06, without phonons or spin–orbit coupling, but for the values that name the coupling", "program": "dft", "known_error": "In our tests on 56 compounds of Tl, Pb or Bi, HSE06 without spin–orbit coupling missed the measured gap by 0.5 eV on average, and was usually too wide."}, "notes": ["HSE06's band edges were sought on its k-mesh, at points where the ground state's bands lie at or near their edges, and where its own levels pointed to a narrower gap. So a place that symmetry doesn't fix is usually taken from those bands, and is only rough.", "The change that spin–orbit coupling makes to the gap is from HSE06 made self-consistent with it.", "In our tests on 16 gaps under 4 eV, HSE06 with the coupling was 0.2 eV narrower than measured on average, and it can be 1 eV narrower in an ionic crystal.", "Coordinates of k are in the reciprocal axes of the conventional cell."], "values": {"band_gap_eV": 4.22, "gap_type": "indirect", "valence_top_at": "near k = (0.35, 0.34, 0.24)", "conduction_bottom_at": "zone-boundary point k = (0, 0.5, 1)", "least_direct_gap_eV": 4.34, "least_direct_gap_at": "near k = (0.14, 0.38, 0.9)", "band_gap_with_spin_orbit_eV": 3.72, "least_direct_gap_with_spin_orbit_eV": 3.79}, "structure": {"cell": {"a": 6.263, "c": 14.949}, "sites": [["Y", "3a", 0, 0, 0], ["Bi", "3a", 0, 0, 0.214], ["Bi", "3a", 0, 0, 0.7111], ["Ac", "3a", 0, 0, 0.4855], ["O", "9b", 0.0392, 0.2933, 0.6159], ["O", "9b", 0.0778, 0.6688, 0.7811]], "relaxed_in": "r²SCAN", "starting_structure": "a calculated one from the Alexandria database"}, "ground_state": {"method": "r²SCAN", "program": "dft", "energy_above_hull_meV_per_atom": 109, "band_gap_eV": 3.53, "band_gap_with_spin_orbit_eV": 3.01, "magnetic_order": "none"}, "run_times": {"this_property": ["HSE06 single point with band energies, 2 runs (10 atoms, 3×3×3 k-mesh, bands at 5 k-points): 27 to 28 s each on 16 vCPUs (Intel Xeon).", "HSE06+SOC single point with band energies (10 atoms, 3×3×3 k-mesh, bands at 5 k-points): 3.9 min on 32 vCPUs (Intel Xeon).", "Together these used 2.3 vCPU-hours."]}}